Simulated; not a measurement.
{"fragment": "Ru(C2H5)Cp(CO)2", "formula": "RuC9H10O2", "covered_by": "(Cp)*, 3 in the cell, or 1.9 a nm²", "abbreviations": {"Cp": "cyclopentadienyl, C5H5"}, "face": "Ru(0001)", "about": "Part of a network of reactions for the thermal atomic layer deposition of Ru on itself. The slab was cut from the crystal at rev-vdW-DF2's lattice (a = 2.711, c = 4.276 Å), and is 6.4 Å thick, with its lowest 50% of atoms held. In rev-vdW-DF2's tests of this slab with Cl, CO and an adatom, a finer k-mesh than the energies' moved an energy of adsorption by up to 0.01 eV (0.5%), a wider cell (where the site was the same) by 0.01 eV (0.6%), and more held layers by 0.07 eV (3.3%), where the percentages are of those energies' mean size.", "method": "Plane-wave PAW DFT in our DFT code. rev-vdW-DF2 made the structures and vibrations, from starts that learned potentials proposed, and r²SCAN+rVV10, optB88-vdW and RPBE are single points on those structures. optB88-vdW is close kin to rev-vdW-DF2, so their agreement shows little. RPBE has no dispersion, so it binds large fragments too weakly, to the slab and to each other. A star marks what is adsorbed. Energies are electronic, with no zero-point energy unless they say so. PET-MAD ran with D3 dispersion. The slab is Ru100, with its lowest 50 atoms held, in a cell of 1.59 nm² by 27.5 Å, with a dipole correction. Its k-mesh is 2×2 shifted for structures and 3×3 shifted for energies, which are extrapolated from a Gaussian smearing of 0.2 eV. Each energy had a search for lower electronic states. rev-vdW-DF2's also tested for a magnet, and the other methods have spin only where it found one. In a bond or a structure the slab's atoms are marked (s) and the layer's (l), and z is from the slab's highest atom under the layer alone. Atoms count as bonded within 1.22 times the sum of their covalent radii plus 0.1 Å, and hollows of different stacking aren't told apart. Wavenumbers are with the slab held still, so by the reduced mass the stretch of a bond to one of its atoms is too low, by up to about half where that atom is much the lighter. The layer is held still too, so the stretch of a heavy atom's bond to one of its light atoms can be several times too low. The layer's copies are spectators, and whatever the equation names is added to them. Every structure has that same count, which stay whole on the slab but are arranged anew, and its energy is taken against the layer alone, as its own search arranged it, which needn't be the lowest way. What is added can squeeze the spectators into the rest of a small cell, which can cost more than on a wide face at this coverage. Only a metal atom that is added, bare or in a complex, may bond to spectators, and not if one of its ligands is their like. Any other bond to one counts as another species, and so as another step. Whether such a layer would form, or last at a process's temperature, isn't tested here.", "the_layer_alone_in_rev-vdW-DF2": {"copies_by_their_bonds": {"C to 1 Ru (×5)": 3}}, "known_errors": ["Against 9 binding energies of H, O and small molecules on Ru, Rh and Ir, derived from measurements, the mean absolute error was 0.33 eV (29% of the mean size) in rev-vdW-DF2, 0.49 (43%) in r²SCAN+rVV10, 0.33 (29%) in optB88-vdW and 0.29 (25%) in RPBE. In rev-vdW-DF2, all of them were too strong. RPBE's error is mostly that of NH₃ and two alkanes, which it binds too weakly or not at all. In rev-vdW-DF2, 7 differences between them of over 0.2 eV (0.61 on average) were 25% off, and 100% had the right sign. So rev-vdW-DF2 missed our pass mark (0.2 eV and 25%, with differences under 50% off and 85% right in sign). Trends between faces are barely tested. No measured case had a halogen, a precursor or a large ligand, or was on Mo or a compound.", "In all 26 whole reactions that were checked against tabulated enthalpies (of metal halides, carbonyls and RuO₄), all four methods put the way from the gaseous precursor to the film too far uphill, by a mean 1.6 to 1.9 eV a molecule (47% to 57% of the mean size). Their spread doesn't show this error, and how it's shared among the steps is unknown.", "That check is of clean faces. Among spectators only two values were checked, water's binding among O on Ru and CO's barrier to burning among O on Rh (with 0.44 of a layer, against the measured 0.5), and the mean absolute error was 0.18 eV (20% of the mean size) in rev-vdW-DF2, 0.33 (37%) in r²SCAN+rVV10, 0.18 (21%) in optB88-vdW and 0.27 (30%) in RPBE. These are too few for a pass.", "A lower arrangement may exist. A fragment that is no step's reactant has seldom had such a start.", "Of 161 random states and tops on covered faces, a search twice as long from another seed found one lower by over 0.1 eV for 29 (18%), by 1.12 eV at most, and only a higher one for 25. It found one for 1 of the 2 that had none.", "In 14 random cases with no spin in the narrower cells, VASP's r²SCAN+rVV10 gave the saddles' heights over their two ends within 0.008 eV of this program's on average (1.0% of their mean size), and 0.04 eV at worst."], "search": "The learned potential PET-MAD relaxed 56 starts, and then 32 changes to the lowest. The starts brought the free molecule down onto the layer or into a hole in it, or took its poses from the clean face, so a lower form may lie behind a barrier. Another learned potential relaxed the lowest again. DFT relaxed 5 of the proposed structures.", "reaction": "Ru(C2H5)Cp(CO)2(g) → Ru(C2H5)Cp(CO)2*", "its_energy_eV": {"covered": {"rev-vdW-DF2": -2.8, "r²SCAN+rVV10": -3.31, "optB88-vdW": -2.7, "RPBE": 0.17, "range": "3.48 eV, 155% of their mean size (0.61 eV without RPBE)", "signs": "differ, but only by RPBE's"}, "clean": {"rev-vdW-DF2": -2.81, "r²SCAN+rVV10": -3.31, "optB88-vdW": -2.64, "RPBE": -0.34}}, "rise_from_the_clean_face_eV": {"rev-vdW-DF2": 0.01, "r²SCAN+rVV10": 0.0, "optB88-vdW": -0.06, "RPBE": 0.52, "range": "0.58 eV, 393% of their mean size (0.07 eV without RPBE)", "signs": "differ, but only by RPBE's"}, "entrance": "PET-MAD pressed the molecule through the layer onto the slab and lifted it off in several ways, and DFT relaxed only the highest point of the lowest one or two, with the height of its centre held and springs that keep its bonds from stretching far, which can raise it. A point whose layer then moved by over 0.8 Å is passed over, so the easiest way in may be lower. It lay 4.1 Å from the slab, and at -0.32 eV against the free molecule in rev-vdW-DF2. So no clear barrier over the gas was seen, but the potential may hide one further in.", "in_rev-vdW-DF2": {"bonded": "Ru to 3 Ru; C to 3 Ru (×2); O to 1 Ru (×2)", "bonded_on_the_clean_face": "Ru to 3 Ru; C to 3 Ru (×2); O to 1 Ru (×2)", "bonds_to_the_slab_Å": {"Ru1–Ru(s)": [2.84, 2.87, 2.9], "C19–Ru(s)": [2.15, 2.19, 2.2], "O20–Ru(s)": [2.13], "C21–Ru(s)": [2.07, 2.21, 2.48], "O22–Ru(s)": [2.17]}, "own_bonds_Å": {"Ru1–C2": 2.23, "C2–C5": 1.52, "Ru1–C9": 2.32, "Ru1–C11": 2.25, "C9–C11": 1.42, "Ru1–C13": 2.25, "C11–C13": 1.44, "Ru1–C15": 2.32, "C13–C15": 1.42, "Ru1–C17": 2.34, "C9–C17": 1.43, "C15–C17": 1.43, "Ru1–C19": 2.0, "C19–O20": 1.27, "Ru1–C21": 1.99, "C21–O22": 1.26}, "bader_charge_e": -1.11, "bader_charges_e": {"Ru1": 0.69, "C2": -0.12, "C5": 0.03, "C9": -0.09, "C11": -0.09, "C13": -0.1, "C15": -0.09, "C17": -0.11, "C19": 0.3, "O20": -1.07, "C21": 0.36, "O22": -1.09}, "work_function_eV": {"the_layer_alone": 3.97, "with_it": 3.75}, "wavenumbers_cm-1": "52 60 75 81 111 117 141 149 169 182 217 247 278 280 295 311 327 337 354 370 407 426 443 508 566 572 612 690 773 790 809 816 823 872 891 934 962 983 1005 1011 1041 1046 1107 1156 1221 1240 1308 1337 1341 1352 1365 1399 1414 1416 1438 1452 2901 2910 2968 2994 3010 3020 3125 3138 3152 3162", "to_the_nearest_spectators_Å": ["O20–H(l) 2.22", "O22–H(l) 2.34", "H4–H(l) 2.42"], "structure_Å": "Ru1 0.00 0.00 2.40; C2 -1.84 0.83 3.36; H3 -2.31 -0.06 3.80; H4 -2.47 1.16 2.53; C5 -1.68 1.94 4.38; H6 -1.14 2.81 3.97; H7 -2.69 2.30 4.68; H8 -1.17 1.62 5.30; C9 0.79 -1.69 3.79; H10 0.34 -2.68 3.77; C11 0.33 -0.58 4.55; H12 -0.49 -0.59 5.26; C13 1.17 0.55 4.24; H14 1.10 1.55 4.67; C15 2.14 0.13 3.29; H16 2.91 0.74 2.83; C17 1.89 -1.25 3.00; H18 2.46 -1.89 2.32; C19 -0.02 1.77 1.47; O20 -0.01 2.93 1.99; C21 -1.42 -1.10 1.54; O22 -2.43 -1.68 2.03; Ru(s) -1.47 0.89 0.07; Ru(s) -0.09 -1.53 0.02; Ru(s) 1.30 0.89 0.01; Ru(s) -0.12 3.29 -0.11; Ru(s) -2.85 -1.48 -0.09; H(l) 1.79 4.16 2.44; H(l) -4.69 -1.30 2.49; H(l) -4.34 2.71 2.52"}, "run_times": ["a search for a fragment's layers with the learned potential PET-MAD (180 atoms): 3,117 s on 16 vCPUs (AMD EPYC).", "anneals by molecular dynamics, and relaxations with a learned potential, and not DFT (130 atoms): 112 s on one shared H100.", "relaxations with a learned potential, and not DFT, 2 runs (130 to 152 atoms): 1 to 2 s each on one shared H100.", "rev-vdW-DF2 relaxation of a slab in our DFT code, 9 runs (130 to 152 atoms): 353 to 1,991 s each on 16 vCPUs (AMD EPYC, Intel Xeon).", "rev-vdW-DF2 single point on a slab in our DFT code, with a search for lower electronic states, 4 runs (130 atoms): 64 to 2,526 s each on 16 vCPUs (AMD EPYC, Intel Xeon).", "a search for a fragment's poses with the learned potential PET-MAD (122 atoms): 853 s on 16 vCPUs (AMD EPYC).", "a search for a fragment's poses among spectators with the learned potential PET-MAD (152 atoms): 1,882 s on 16 vCPUs (AMD EPYC).", "r²SCAN+rVV10 single point on a slab in our DFT code, with a search for lower electronic states, 4 runs (130 to 152 atoms): 387 to 1,100 s each on 16 vCPUs (AMD EPYC, Intel Xeon).", "optB88-vdW single point on a slab in our DFT code, with a search for lower electronic states, 4 runs (130 to 152 atoms): 130 to 289 s each on 16 vCPUs (AMD EPYC, Intel Xeon).", "RPBE single point on a slab in our DFT code, with a search for lower electronic states, 4 runs (130 to 152 atoms): 87 to 163 s each on 16 vCPUs (AMD EPYC).", "a run of our DFT code that needed more memory, 4 runs (130 to 152 atoms): 316 to 1,331 s each on 16 vCPUs (AMD EPYC, Intel Xeon).", "rev-vdW-DF2 single point on a slab in our DFT code, with a search for lower electronic states, 4 runs (130 to 152 atoms): 515 to 2,121 s each on 32 vCPUs (AMD EPYC, Intel Xeon).", "rev-vdW-DF2 force constants of an adsorbate by finite differences in our DFT code, 4 runs (152 atoms): 1,643 to 3,117 s each on 16 vCPUs (AMD EPYC, Intel Xeon).", "rev-vdW-DF2 relaxation with a molecule's height held in our DFT code, with the learned potential PET-MAD choosing the steps, 2 runs (152 atoms): 463 to 523 s each on 16 vCPUs (AMD EPYC)."]}